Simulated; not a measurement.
{"formula": "HfCo4Si2", "space_group": "P4_2/mnm", "property": "Bader charges", "method": {"name": "r²SCAN, with Bader's analysis of the density", "program": "our DFT code", "known_error": "In our tests on over 100 crystals, our DFT code's and VASP's mean charges of an element differed by 0.01 e in the median, and by about 0.3 e at most, in perchlorates, where our DFT code's match a calculation with all the electrons."}, "notes": ["A Bader charge is not an oxidation state: in a salt it's usually smaller, and in an alloy it also counts how the atoms share the space.", "Our own script averages the atoms' charges, and gives any maximum of the density on a bond between two like atoms of a non-metal or metalloid to those atoms.", "Electrons between the atoms, as in an electride, count as an atom's unless the density has a maximum there.", "The values leave out spin–orbit coupling.", "The remaining notes are on the crystal's structure and ground state.", "r²SCAN puts the magnetic metals Cr, Fe and Co too low in energy beside many of their compounds, so one that has been made can seem unstable, most of all where that element is among its competing phases.", "r²SCAN can give a metal moments that are too large, or that the real one lacks, and can choose the wrong order."], "values": {"mean_charges_e": {"Hf": 1.71, "Co": -0.26, "Si": -0.34}, "mean_basin_volumes_Å3": {"Hf": 13.1, "Co": 11.7, "Si": 13.7}}, "structure": {"cell": {"a": 6.831, "c": 3.733}, "sites": [["Hf", "2a", 0, 0, 0], ["Co", "8i", 0.1524, 0.5921, 0], ["Si", "4f", 0.2846, 0.2846, 0]], "relaxed_in": "r²SCAN", "starting_structure": "a calculated one from the Alexandria database"}, "ground_state": {"method": "r²SCAN", "program": "our DFT code", "energy_above_hull_meV_per_atom": 79, "magnetic_order": "ferromagnetic"}, "run_times": {"this_property": ["Our DFT code, r²SCAN single point with Bader charges (14 atoms, 512 k-points, spin-polarised): 55 s on 16 vCPUs (Intel Xeon)."]}}